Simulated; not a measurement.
{"formula": "Cd4Te3S", "space_group": "Pmm2", "property": "point defect", "of": {"defect": "V on Cd's site", "site": ["Cd", "1b", 0, 0.5, 0.0561]}, "method": {"name": "r²SCAN+rVV10 supercell at one k-point, searched from several starting structures in PBEsol, corrected for its size, and set against HSE06's band edges", "program": "VASP 6.6.1, with our DFT code for the band edges and the permittivity, and pydefect 0.10.1 for the correction", "known_error": "Twenty-nine levels of Ti to Cu, nearly all in tetrahedral semiconductors, were 0.2 eV from measured ones on average, but both in gaps of over 3.5 eV were 0.8 too high; formation energies were 0.5 eV off for Schottky and Frenkel pairs, nearly all in halides, and a like calculation of neutral oxygen vacancies was 0.8 eV off."}, "notes": ["Charges from +3 to −1 were calculated, in a supercell of 48 atoms whose images lie 11.0 Å apart. There, at one mean-value k-point, away from Γ, VASP relaxed 30 defect structures with PBEsol, and then, with r²SCAN+rVV10, the best at each charge that the defect held. A relaxation stops, often at its first step in the second functional, once it is predicted to gain under 4 meV more in the first or 8 meV in the second, and that gain is counted. One that runs out of steps may have up to 50 meV left. The size correction (after Kumagai and Oba) uses a static permittivity of 10.3 to 10.6 by axis. Of three sites it is on the one that is lowest at a charge of +3, by 0.18 and 0.29 eV in PBEsol. Its other charges were started only there, and on another site its levels may differ.", "Where V has a partly filled d or f shell, its levels are less sure, since r²SCAN misplaces such a shell.", "Only the nearest neighbours are listed, so longer bonds may be left out.", "The remaining notes are on the crystal's structure and ground state.", "Without spin–orbit coupling, a narrow gap in r²SCAN+rVV10 of a compound of Sb, Te, Hg or Tl can be too wide as well as too narrow.", "With spin–orbit coupling a gap in r²SCAN+rVV10 is usually too narrow, so it needn't be nearer the real one than the gap without."], "caution": "Some of these results are doubtful; see the notes after them.", "values": {"host_band_gap_eV": 1.35, "stable_charges": [1, 0], "transition_levels": [{"charges": "+1/0", "above_valence_band_eV": 0.62, "below_conduction_band_eV": 0.73}], "formation_energy_with_fermi_level_at_valence_band_top_eV": {"+2": 1.33, "+1": 0.86, "0": 1.48, "-1": 3.58}, "formation_energy_with_fermi_level_in_mid_gap_eV": 1.48, "growth_for_these_energies": {"favours_the_defect": "most", "chemical_potentials_from_elements_at_0_K_eV": {"V": -1.1, "Cd": 0.0}, "in_equilibrium_with": ["the phases into which the crystal would decompose, in its place", "solid CdS from the Materials Project", "solid VS from the Materials Project"]}, "unpaired_electrons": {"+1": 2, "0": 3}, "capture_of_a_carrier": {"charge_before": 1, "captures": "electron", "zero_phonon_line_eV": 0.73, "relaxation_energy_eV": 0.33, "mean_phonon_energy_meV": 25, "huang_rhys_factor": 13.6, "classical_barrier_to_nonradiative_capture_eV": 0.12, "emission_peak_if_radiative_eV": 0.4, "emission_width_at_300_K_eV": 0.32}}, "structure": {"cell": {"a": 4.493, "b": 9.017, "c": 6.305}, "sites": [["Cd", "1a", 0, 0, 0], ["Cd", "1b", 0, 0.5, 0.0561], ["Cd", "2h", 0.5, 0.2697, 0.4989], ["Te", "1c", 0.5, 0, 0.2673], ["Te", "2g", 0, 0.2628, 0.7653], ["S", "1d", 0.5, 0.5, 0.2623]], "relaxed_in": "r²SCAN+rVV10", "starting_structure": "a calculated one, made by putting other elements into a structure from the Materials Project or the Crystallography Open Database and relaxing it with the learned potential PET-OMat"}, "ground_state": {"method": "r²SCAN+rVV10", "program": "our DFT code", "energy_above_hull_meV_per_atom": 21, "magnetic_order": "none"}, "notes_on_the_results": {"notes": ["Aligned by the mean electrostatic potential, HSE06's valence-band top lies 0.23 eV below r²SCAN+rVV10's, and its conduction-band bottom 0.21 eV above r²SCAN+rVV10's, whose gap is 0.91 eV with the supercell's settings. These values leave out spin–orbit coupling, which narrows the ground state's gap by 0.18 eV. Unless it is said below, a deep level stays put while those edges move, so its depth changes by that edge's shift.", "At a charge of +1, with two unpaired electrons and 89% of the atoms' spin on one V, it has 2 S at 2.35 Å and 2 Te at 2.68 Å, where Cd had 2 S at 2.60 Å and 2 Te at 2.82 Å. At a charge of 0, with three unpaired electrons and 92% of the atoms' spin on one V, it has 2 S at 2.43 Å and 2 Te at 2.76 Å, where Cd had 2 S at 2.60 Å and 2 Te at 2.82 Å.", "These energies put the crystal 21 meV per atom above its competing phases of other formulas, which is within the functional's error, so it is taken as level with them, which narrows the chemical potentials' range or fixes them.", "At a charge of +1 the defect can capture an electron from the conduction-band bottom, which frees 0.73 eV. The atoms then move, by 2.9 amu^½ Å in mass-weighted distance, and give 0.33 eV to phonons, so the emission peaks at 0.40 eV. Of that relaxation, 0.07 eV is the correction for the cell's size, mostly for the ions' polarisation beyond it. The motion and its forces are only those within the cell. By the forces that set off that motion, the phonons' mean energy is 25 meV, and so the Huang–Rhys factor is 14. That makes the band 0.21 eV wide at half its height in the cold, and 0.32 eV at 300 K. The two states' parabolas cross 0.12 eV up, which is the classical barrier to capture without light. Any error in HSE06's gap passes into these energies. Stiff modes rule the phonons' mean energy, so the Huang–Rhys factor is a lower bound. This isn't the light of a transition within V's own d or f shells, which wasn't calculated. In our tests in GaN, this method's emission peaks were 0.15 to 0.9 eV too low.", "With the Fermi level at the valence-band top, the formation energy is 2.11 eV at a charge of +3. By these runs that charge is never stable, and in a larger cell the defect may not keep it.", "The remaining notes are on the crystal's structure and ground state.", "Another structure of this formula, one from Alexandria in space group Pmn2_1, lies 7 meV per atom below the crystal."]}, "run_times": {"this_property": ["Our DFT code, r²SCAN single point, 2 runs (8 atoms): 12 s (140 k-points) and 21 s (36 k-points) on 4 vCPUs (AMD EPYC).", "Our DFT code, r²SCAN single point with band energies, 4 runs (8 atoms): from 11 s (96 k-points, bands at 4 k-points) to 65 s (96 k-points, bands at 108 k-points) on 4 vCPUs, summing to 2.3 min.", "Our DFT code, HSE06 single point (8 atoms, 72 k-points): 81 s on 16 vCPUs (AMD EPYC).", "Our DFT code, r²SCAN DFPT Γ-point phonons, permittivity and Born charges with their ground state (8 atoms, 96 k-points, 350-point k-mesh for the density and further k-points of its own for the field's response): 9.9 min on 4 vCPUs (Intel Xeon Platinum 8488C).", "pydefect, finite-size charge corrections, 31 runs: 2 s each on 4 vCPUs (AMD EPYC), summing to 62 s.", "Its runs, timed or not, include those on the perfect crystal, and any on an element, but not those behind its hull of competing phases."]}}